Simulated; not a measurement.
{"formula": "C8H14N2O7", "space_group": "P-1", "property": "Bader charges", "method": {"name": "r²SCAN+rVV10, with Bader's analysis of the density", "program": "our DFT code", "known_error": "In our tests on over 100 crystals, our DFT code's and VASP's mean charges of an element differed by 0.01 e in the median, and by about 0.3 e at most, in perchlorates, where our DFT code's match a calculation with all the electrons."}, "notes": ["Sites are numbered by element in the order of the structure's list, and are given only where an element's atoms differ by 0.05 e or more.", "A Bader charge is not an oxidation state: in a salt it's usually smaller, and in an alloy it also counts how the atoms share the space.", "Our own script averages the atoms' charges, and gives any maximum of the density on a bond between two like atoms of a non-metal or metalloid to those atoms.", "The remaining notes are on the crystal's structure and ground state.", "In a crystal of molecules, the gap in r²SCAN+rVV10 was typically 35 to 45% narrower than by G₀W₀ in our tests."], "values": {"mean_charges_e": {"C": 0.81, "H": 0.36, "O": -1.25, "N": -1.36}, "charges_of_unlike_sites_e": {"C1": 0.0, "C2": 0.54, "C3": 0.42, "C4": 1.7, "C5": 1.1, "C6": 0.41, "C7": 1.76, "C8": 0.52, "H1": 0.06, "H2": 0.65, "H3": 0.08, "H4": 0.06, "H5": 0.56, "H6": 0.66, "H7": 0.06, "H8": 0.2, "H9": 0.63, "H10": 0.17, "H11": 0.55, "H12": 0.63, "H13": 0.08, "H14": 0.64, "O1": -1.21, "O2": -1.25, "O3": -1.28, "O4": -1.26, "O5": -1.27, "O6": -1.28, "O7": -1.21}, "mean_basin_volumes_Å3": {"C": 7.3, "H": 3.9, "O": 16.4, "N": 13.5}}, "structure": {"cell": {"a": 7.204, "b": 7.552, "c": 10.054, "alpha": 88.03, "beta": 71.32, "gamma": 81.2}, "sites": [["C", "2i", 0.1151, 0.1399, 0.3432], ["C", "2i", 0.1633, 0.1949, 0.8471], ["C", "2i", 0.1928, 0.3017, 0.3677], ["C", "2i", 0.2117, 0.3796, 0.8699], ["C", "2i", 0.2702, 0.5034, 0.4876], ["C", "2i", 0.2797, 0.4252, 0.2758], ["C", "2i", 0.3203, 0.8955, 0.7385], ["C", "2i", 0.3613, 0.0726, 0.7828], ["H", "2i", 0.0438, 0.8516, 0.6024], ["H", "2i", 0.0931, 0.7918, 0.1887], ["H", "2i", 0.0858, 0.1441, 0.9505], ["H", "2i", 0.14, 0.1228, 0.2314], ["H", "2i", 0.1326, 0.2921, 0.5938], ["H", "2i", 0.1728, 0.6328, 0.8239], ["H", "2i", 0.1904, 0.0198, 0.3786], ["H", "2i", 0.2882, 0.5779, 0.5711], ["H", "2i", 0.2911, 0.8023, -0.0116], ["H", "2i", 0.3081, 0.4362, 0.1641], ["H", "2i", 0.3954, 0.6584, 0.3196], ["H", "2i", 0.4392, 0.7326, 0.0696], ["H", "2i", 0.4364, 0.0463, 0.862], ["H", "2i", 0.4975, 0.105, 0.5793], ["O", "2i", 0.05, 0.1972, 0.7556], ["O", "2i", 0.1239, 0.5109, 0.8142], ["O", "2i", 0.2259, 0.805, 0.8404], ["O", "2i", 0.3136, 0.8094, 0.0795], ["O", "2i", 0.328, 0.3973, 0.9333], ["O", "2i", 0.3757, 0.853, 0.6124], ["O", "2i", 0.4814, 0.1613, 0.6691], ["N", "2i", 0.1885, 0.3549, 0.4989], ["N", "2i", 0.3257, 0.5483, 0.3532]], "relaxed_in": "r²SCAN+rVV10", "starting_structure": "a measured one from the Crystallography Open Database"}, "ground_state": {"method": "r²SCAN+rVV10", "program": "our DFT code", "energy_above_hull_meV_per_atom": 153, "magnetic_order": "none"}, "run_times": {"this_property": ["Our DFT code, r²SCAN+rVV10 single point with Bader charges (62 atoms, 80 k-points): 55 s on 16 vCPUs (Intel Xeon)."]}}